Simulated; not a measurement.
{"title": "CH₃* + H* → CH₄(g), at two neighbouring top atoms (In–CH₃ and In–H) on otherwise H-covered InN(0001)", "sort": "recombinative desorption", "process": "epitaxy on InN from the vapour, or its doping, pretreatment or contamination", "equation": "CH₃* + H* → CH₄(g)", "surface": "H-covered InN(0001): the face that ends in In. Three top atoms in four bear H, except at the reacting site. The site is two neighbouring top atoms (In and In), of which the first bears CH₃ and the second H. In the equation, * marks a group on the surface.", "series": [{"series": "recombinative desorption, as the crystal changes (reaction: CH₃* + H* → CH₄(g); face: (0001); cover of the other sites: H; site: two neighbouring top atoms)", "what_changes": "the crystal", "here": "InN, at two neighbouring top atoms (In–CH₃ and In–H), with one top atom in four uncovered"}, {"series": "recombinative desorption, as the reaction changes (crystal: InN; face: (0001); cover of the other sites: H; site: two neighbouring top atoms)", "what_changes": "the reaction", "here": "CH₃* + H* → CH₄(g), at two neighbouring top atoms (In–CH₃ and In–H), with one top atom in four uncovered"}, {"series": "recombinative desorption, as the face changes (reaction: CH₃* + H* → CH₄(g); crystal: InN; cover of the other sites: H)", "what_changes": "the face", "here": "(0001), at two neighbouring top atoms (In–CH₃ and In–H), with one top atom in four uncovered"}], "method": {"slab": "The slab has 8 atomic layers, and was built at the bulk's r²SCAN+rVV10 lattice constants. Its lowest two layers are held, as is the underside's ending of H on three dangling bonds in four and BF₃ on the fourth. The top's reconstruction and cover were chosen, and weren't tested against others. For this record DFT relaxed all but the 45 held atoms of the slab's 129 (In₄₈B₃CH₂₀N₄₈F₉), in a periodic cell of 12.25 by 12.25 Å at 120° (1.30 nm²) that is 27.5 Å high.", "dft": "Plane-wave PAW DFT in our DFT code, with a cutoff of 570 eV (around which the plane waves fade out), a 2×2 mesh of k-points shifted from Γ by 0.5 and 0.5 of a step, Gaussian smearing of 0.02 eV and a dipole correction. Each gas is one molecule in a box, at the same cutoff. Structures were converged on r²SCAN+rVV10's own forces, to 0.03 eV/Å unless a doubt says otherwise, by our optimiser, in which a learned potential only chooses the next point. Each energy is then a single point with a search for lower electronic states, magnetic ones included. The values in HSE06-D3(BJ), rev-vdW-DF2 and RPBE are such single points on r²SCAN+rVV10's structures, and not those methods' own minima or saddles. RPBE has no dispersion term, so can put a state that dispersion binds, as it does a large adsorbed molecule, far too high.", "search": "Paths were searched with the potential PET-MAD (PET-MAD-S 1.6, learned from r²SCAN without spin), with D3(BJ) added. From 1 choice of reacting atoms it relaxed 96 poses with the bonds half made, tried to climb from 2 of them to saddles, and drove the bonds from 10 other starts, and found 11 paths, repeats included. 2 of the lowest paths were then tried in DFT. The record gives one that runs downhill from the gas if there is one, and otherwise the lowest, preferring those without side reactions. Each saddle has a negative curvature in DFT, and was followed down on both sides. A lower path, or another reaction altogether, may exist.", "zero_point_terms": "They are harmonic, from the vibrations of 12 atoms at and around the reacting bonds, with all the others held. Each is for r²SCAN+rVV10's own states, and needn't suit a method whose value is between others."}, "known_errors": ["This sort of step missed our check against measurements. Against 6 measured barriers to the desorption of H₂ from Si, Ge and diamond, and of HCl and HBr from Ge, with zero-point terms added and the lowest of our mechanisms for each, r²SCAN+rVV10 was off by 0.33 eV on average (15% of their mean size), and too high in 4. On the same structures the error was 0.34 eV (15%) in HSE06-D3(BJ), 0.43 eV (19%) in rev-vdW-DF2, 0.49 eV (21%) in RPBE. Of 8 differences over 0.3 eV between those cases, r²SCAN+rVV10 had the right sign in 8, and was off by 0.63 eV (39%) on average. Most of the references rest on desorption peaks with an assumed prefactor, and are uncertain by about 15%. The largest misses, on diamond, are each for one mechanism. ", "In 94 random steps of this kind, a second search with two to four times the tries found a path more than 0.1 eV lower, or one with no barrier, in 6, where barriers averaged 1.0 eV. Six slower ones hadn't ended, and neither search can find a mechanism that wasn't among its routes.", "On our structures, mostly of non-metals, VASP's single points repeated 133 of r²SCAN+rVV10's barriers to 0.008 eV on average (1% of their mean size), and 159 reaction energies to 0.012 eV (1%). A finer k-mesh moved such values by under 0.01 eV on average (under 1%), and by 0.17 eV at most.", "Energies are electronic ones, extrapolated to no smearing, with no zero-point, thermal or entropy terms and no spin–orbit coupling. They hold for this slab and coverage, and the slab's size wasn't varied for this case."], "doubts": ["Some of these results are doubtful; see the notes after them."], "reacting_bonds": {"site_and_mechanism": "the two groups join and leave", "bonds_to_form": ["C126–H125"], "bonds_to_break": ["In6–C126", "In3–H125"]}, "outcome": "One saddle was found on the path.", "values": [{"quantity": "barrier", "definition": "The energy of the saddle less that of the surface before the step.", "eV": {"r²SCAN+rVV10": 1.79, "HSE06-D3(BJ)": 1.93, "rev-vdW-DF2": 1.64, "RPBE": 1.71}, "agreement": "The slab's 3 methods with dispersion span 0.29 eV, or 16% of r²SCAN+rVV10's value.", "zero_point_term_to_add_eV": {"r²SCAN+rVV10": -0.06}}, {"quantity": "reverse barrier", "definition": "The energy of the saddle less that of the path's end.", "eV": {"r²SCAN+rVV10": 1.61, "HSE06-D3(BJ)": 1.62, "rev-vdW-DF2": 1.67, "RPBE": 1.72}, "agreement": "The slab's 3 methods with dispersion span 0.06 eV, or 4% of r²SCAN+rVV10's value.", "zero_point_term_to_add_eV": {"r²SCAN+rVV10": -0.17}}, {"quantity": "reaction energy", "definition": "The energy of the products apart less that of the surface before the step. It's negative where the step releases energy. The surface after is the lowest of 2 relaxed forms.", "eV": {"r²SCAN+rVV10": 0.44, "HSE06-D3(BJ)": 0.6, "rev-vdW-DF2": 0.15, "RPBE": -0.13}, "agreement": "The slab's 3 methods with dispersion agree on the sign, and span 0.45 eV, or 102% of r²SCAN+rVV10's value. RPBE, without dispersion, has the opposite sign to r²SCAN+rVV10.", "zero_point_term_to_add_eV": {"r²SCAN+rVV10": 0.08}}, {"quantity": "reaction energy before anything leaves", "definition": "The energy of the path's end less that of the surface before the step.", "eV": {"r²SCAN+rVV10": 0.17, "HSE06-D3(BJ)": 0.32, "rev-vdW-DF2": -0.03, "RPBE": 0.0}, "agreement": "The slab's 3 methods with dispersion lie on both sides of zero, and span 0.35 eV, or 206% of r²SCAN+rVV10's value.", "zero_point_term_to_add_eV": {"r²SCAN+rVV10": 0.11}}, {"quantity": "desorption energy of what leaves", "definition": "The energy of the products apart less that of the path's end. It includes the surface's relaxation afterwards, and no barrier to it was searched for.", "eV": {"r²SCAN+rVV10": 0.27, "HSE06-D3(BJ)": 0.29, "rev-vdW-DF2": 0.18, "RPBE": -0.12}, "agreement": "The slab's 3 methods with dispersion agree on the sign, and span 0.11 eV, or 41% of r²SCAN+rVV10's value. RPBE, without dispersion, has the opposite sign to r²SCAN+rVV10.", "zero_point_term_to_add_eV": {"r²SCAN+rVV10": -0.03}}], "rate_constants": {"about": "log₁₀ of rates in s⁻¹ over one saddle at one site, by harmonic transition-state theory. Each takes its method's energies, and r²SCAN+rVV10's quantum vibrations of the atoms that the zero-point terms cover, with those under 50 cm⁻¹ raised to that. The spread is that of the methods with dispersion. It isn't the whole error, since tunnelling, other paths, anharmonic motion and the other atoms' entropy are left out. None is given where a barrier is too low for the theory, or from a molecule that the method binds by under 3kT. They haven't been checked against measurements, and aren't rates of growth or etching.", "tables": [{"of": "From the surface before the step over the saddle.", "rates": [{"celsius": 400, "log10_per_second": {"r²SCAN+rVV10": -0.6, "HSE06-D3(BJ)": -1.7, "rev-vdW-DF2": 0.5, "RPBE": -0.1}, "spread_in_decades": 2.2}, {"celsius": 550, "log10_per_second": {"r²SCAN+rVV10": 1.7, "HSE06-D3(BJ)": 0.9, "rev-vdW-DF2": 2.7, "RPBE": 2.2}, "spread_in_decades": 1.8}, {"celsius": 700, "log10_per_second": {"r²SCAN+rVV10": 3.4, "HSE06-D3(BJ)": 2.7, "rev-vdW-DF2": 4.2, "RPBE": 3.8}, "spread_in_decades": 1.5}]}, {"of": "Backwards from the path's end over the saddle. The molecule can desorb instead, so this doesn't rank gases by how readily they react.", "rates": [{"celsius": 400, "log10_per_second": {"r²SCAN+rVV10": 0.3, "HSE06-D3(BJ)": 0.3, "rev-vdW-DF2": null, "RPBE": null}}, {"celsius": 550, "log10_per_second": {"r²SCAN+rVV10": 2.3, "HSE06-D3(BJ)": 2.3, "rev-vdW-DF2": null, "RPBE": null}}, {"celsius": 700, "log10_per_second": {"r²SCAN+rVV10": null, "HSE06-D3(BJ)": 3.7, "rev-vdW-DF2": null, "RPBE": null}}]}]}, "states": {"about": "All of these are r²SCAN+rVV10's, unless a key names another method. An atom's number is its place in the cell, and a bonded neighbour is any atom within about 1.3 times the sum of the covalent radii, which at a saddle can be a mere contact. Energies count from the surface before the step, with any arriving gas far away. An imaginary wavenumber is from DFT's curvature along a direction that the optimiser's model gave, so its size is a lower limit. Stiff vibrations are the harmonic ones above 1300 cm⁻¹, of the atoms around the reacting bonds alone. A slab's gap and edges are those of the whole thin slab at its k-points, surface states and underside included, so they aren't the material's own. Those points omit Γ, so they can overstate even the slab's gap, and serve only to compare states. Where a molecule has no bound empty level, its LUMO is a state of its box. The dipole is the whole cell's, and is positive where its positive end is on top.", "in_order": [{"state": "the surface before the step", "is": "a minimum", "energy_eV": 0.0, "lengths_Å": {"C126–H125": 3.62, "In6–C126": 2.17, "In3–H125": 1.73}, "stiff_vibrations_per_cm": [1440, 1445, 1770, 3038, 3124, 3140], "bonded_neighbours_Å": {"In3": "H125 1.73, N17 2.18, N15 2.20, N13 2.20", "In6": "C126 2.17, N17 2.19, N16 2.21, N20 2.21", "H125": "In3 1.73", "C126": "H129 1.09, H128 1.09, H127 1.09, In6 2.17"}, "bader_charges_e": {"In3": 1.4, "In6": 1.44, "H125": -0.34, "C126": -0.38}, "gap_eV": {"r²SCAN+rVV10": 1.37, "HSE06-D3(BJ)": 1.99}, "band_edges_from_the_vacuum_eV": {"r²SCAN+rVV10": {"highest_filled": -6.52, "lowest_empty": -5.15}, "HSE06-D3(BJ)": {"highest_filled": -6.97, "lowest_empty": -4.98}}, "dipole_e_Å": 0.85}, {"state": "the path's start", "is": "a minimum", "energy_eV": 0.0, "lengths_Å": {"C126–H125": 3.5, "In6–C126": 2.17, "In3–H125": 1.73}}, {"state": "the saddle", "is": "a saddle", "energy_eV": 1.79, "lengths_Å": {"C126–H125": 1.55, "In6–C126": 2.35, "In3–H125": 2.03}, "angles_deg": {"In6–C126–H125": 71, "In3–H125–C126": 169}, "imaginary_wavenumber_per_cm": 1379, "stiff_vibrations_per_cm": [1422, 1443, 2860, 3069, 3145], "bonded_neighbours_Å": {"In3": "H125 2.03, N15 2.24, N13 2.25, N17 2.26", "In6": "N17 2.13, N16 2.17, N20 2.18, C126 2.35", "H125": "In3 2.03", "C126": "H127 1.09, H128 1.09, H129 1.11, In6 2.35"}, "bader_charges_e": {"In3": 1.03, "In6": 1.53, "H125": -0.03, "C126": -0.39}, "gap_eV": {"r²SCAN+rVV10": 0.35, "HSE06-D3(BJ)": 0.61}, "dipole_e_Å": 1.06}, {"state": "the path's end", "is": "a minimum", "energy_eV": 0.17, "lengths_Å": {"C126–H125": 1.09, "In6–C126": 3.04, "In3–H125": 3.75}, "stiff_vibrations_per_cm": [1325, 1331, 1549, 1554, 3004, 3106, 3119, 3129], "bonded_neighbours_Å": {"In3": "N13 2.16, N15 2.16, N17 2.17", "In6": "N17 2.11, N16 2.11, N20 2.11", "H125": "C126 1.09", "C126": "H127 1.09, H128 1.09, H125 1.09, H129 1.09"}, "bader_charges_e": {"In3": 1.18, "In6": 1.48, "H125": 0.0, "C126": -0.06}, "gap_eV": {"r²SCAN+rVV10": 0.35, "HSE06-D3(BJ)": 0.46}, "dipole_e_Å": 1.35}, {"state": "the surface after the step", "is": "a minimum", "bonded_neighbours_Å": {"In3": "N13 2.14, N15 2.15, N17 2.15", "In6": "N16 2.11, N17 2.11, N20 2.11"}, "bader_charges_e": {"In3": 1.24, "In6": 1.4}, "gap_eV": {"r²SCAN+rVV10": 0.39, "HSE06-D3(BJ)": 0.49}, "band_edges_from_the_vacuum_eV": {"r²SCAN+rVV10": {"highest_filled": -4.68, "lowest_empty": -4.29}, "HSE06-D3(BJ)": {"highest_filled": -4.57, "lowest_empty": -4.08}}, "dipole_e_Å": 1.21}, {"state": "the leaving gas", "is": "a molecule of CH₄", "lengths_Å": {"C126–H125": 1.09}, "bonded_neighbours_Å": {"H125": "C126 1.09", "C126": "H127 1.09, H128 1.09, H125 1.09, H129 1.09"}, "bader_charges_e": {"H125": -0.01, "C126": 0.02}, "homo_lumo_gap_eV": {"r²SCAN+rVV10": 9.74, "HSE06-D3(BJ)": 10.18}}]}, "structures": {"about": "Positions in Å of the reacting groups and the atoms that hold them, with the vacuum along +z. The slab is periodic in its plane, so two bonded atoms may be printed a cell apart. The minima and saddles are r²SCAN+rVV10's.", "the path's start": "In3 1.03 1.79 17.40; In6 4.06 3.53 17.42; N13 2.00 0.00 16.56; N15 -1.00 1.73 16.57; N16 5.13 1.80 16.56; N17 2.04 3.54 16.57; N20 5.12 5.27 16.57; H125 1.01 1.79 19.13; C126 4.08 3.42 19.59; H127 3.13 3.79 19.98; H128 4.21 2.39 19.90; H129 4.90 4.01 19.99", "the saddle": "In3 1.11 1.82 17.53; In6 3.99 3.50 17.22; N13 1.99 -0.01 16.56; N15 -0.94 1.74 16.64; N16 5.12 1.78 16.56; N17 2.00 3.60 16.47; N20 5.11 5.26 16.61; H125 2.58 2.45 18.78; C126 3.75 3.13 19.53; H127 2.99 3.58 20.16; H128 4.09 2.18 19.94; H129 4.63 3.81 19.59", "the path's end": "In3 1.03 1.77 17.28; In6 4.08 3.53 16.96; N13 2.00 -0.03 16.58; N15 -1.02 1.73 16.59; N16 5.16 1.76 16.58; N17 2.00 3.57 16.58; N20 5.15 5.31 16.58; H125 3.10 3.77 19.68; C126 4.13 3.61 20.00; H127 4.17 3.70 21.09; H128 4.49 2.61 19.74; H129 4.81 4.36 19.59"}, "notes_on_the_results": {"doubts": ["The program warned of the electronic state or energy of the path's end (unconfirmed state)."]}, "run_times": ["relaxations with the learned potential PET-MAD and D3(BJ) (129 atoms): 36 s on 8 vCPUs (AMD EPYC).", "search for the step's paths with the learned potential PET-MAD and D3(BJ) (129 atoms): 2,871 s on 16 vCPUs (AMD EPYC).", "r²SCAN+rVV10 relaxation in our DFT code, with the learned potential PET-MAD choosing the steps, 3 runs (124 to 129 atoms): 99 to 157 s each on 16 vCPUs (AMD EPYC, Intel Xeon 6975P-C).", "r²SCAN+rVV10 single point in our DFT code, with a search for lower electronic states, 7 runs (124 to 129 atoms): 280 to 2,171 s each on 16 vCPUs (AMD EPYC, Intel Xeon).", "r²SCAN+rVV10 search for saddles and their ends in our DFT code, with the learned potential PET-MAD choosing the steps (129 atoms): 8,069 s on 16 vCPUs (Intel Xeon).", "r²SCAN+rVV10 relaxation of a molecule in our DFT code, with the learned potential PET-MAD choosing the steps (5 atoms): 52 s on 8 vCPUs (Intel Xeon).", "r²SCAN+rVV10 single point of a molecule in our DFT code, with a search for lower electronic states (5 atoms): 51 s on 8 vCPUs (Intel Xeon).", "rev-vdW-DF2 single point of a molecule in our DFT code, with a search for lower electronic states (5 atoms): 39 s on 8 vCPUs (Intel Xeon).", "RPBE single point of a molecule in our DFT code, with a search for lower electronic states (5 atoms): 25 s on 8 vCPUs (Intel Xeon).", "HSE06-D3(BJ) single point of a molecule in our DFT code, with a search for lower electronic states (5 atoms): 49 s on 8 vCPUs (Intel Xeon).", "rev-vdW-DF2 single point in our DFT code, with a search for lower electronic states (129 atoms): 409 s on 16 vCPUs (Intel Xeon).", "RPBE single point in our DFT code, with a search for lower electronic states (129 atoms): 162 s on 16 vCPUs (Intel Xeon).", "HSE06-D3(BJ) single point in our DFT code, with a search for lower electronic states (129 atoms): 1,217 s on 16 vCPUs (AMD EPYC).", "rev-vdW-DF2 single points on 3 structures in our DFT code, with a search for lower electronic states (129 atoms): 896 s on 16 vCPUs (Intel Xeon 6975P-C).", "RPBE single points on 3 structures in our DFT code, with a search for lower electronic states (129 atoms): 1,328 s on 16 vCPUs (Intel Xeon).", "HSE06-D3(BJ) single points on 3 structures in our DFT code, with a search for lower electronic states (129 atoms): 129 s on one H100.", "r²SCAN+rVV10 force constants by finite differences in our DFT code, 4 runs (124 to 129 atoms): 1,743 to 3,921 s each on 16 vCPUs (Intel Xeon).", "r²SCAN+rVV10 force constants by finite differences in our DFT code (5 atoms): 205 s on 8 vCPUs (Intel Xeon)."]}